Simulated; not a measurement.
{"formula": "KVSbI6", "space_group": "P312", "property": "relaxed structure and formation energy", "method": {"name": "r²SCAN+U+rVV10 (U = 1 eV on V)", "program": "our DFT code", "known_error": "On oxides and halides with a U in our tests, it missed measured formation enthalpies by 0.03 eV per atom and volumes by 2% on average. Its competing phases and elements may have used any of our builds. Put on one zero, their energies agreed within 0.13 meV per atom in nine of ten, but about one magnetic run in fifty ended in another state."}, "notes": ["A learned potential took the relaxation's first steps, and DFT finished it. No distortion of lower symmetry was looked for, except any that an order of spins or orbitals brings, so the crystal may be unstable against one.", "The values with spin–orbit coupling rest on a further run, with no atom moved and the spins started along c. All the others leave it out. In our tests on six compounds, our DFT code and VASP differed by 0.01 eV per atom on average in the coupling's effect on the formation energy.", "The hull is built from a list of measured and predicted phases of these elements, in the same method. Most of those were relaxed by a learned potential and then loosely by DFT, which in a few left the potential's cell as it was.", "The energies of the metals with a U, and of O₂, F₂ and Cl₂, each have a shift that is fitted to measured formation enthalpies.", "Our list of phases has no other structure of this formula, so none was compared.", "Its gap is called direct or indirect in the zone of the magnetic cell, which is twice as large as the crystal's primitive cell and folds its bands.", "In our tests on five chlorides and bromides, the gap in r²SCAN with a U was up to 1.5 eV too narrow.", "With spin–orbit coupling a gap in r²SCAN+U+rVV10 is usually too narrow, so it needn't be nearer the real one than the gap without.", "r²SCAN+U+rVV10 can choose the wrong magnetic order, or give one to a crystal that really has none."], "caution": "Some of these results are doubtful; see the notes after them.", "structure": {"cell": {"a": 7.578, "c": 7.412}, "sites": [["K", "1a", 0, 0, 0], ["V", "1d", "1/3", "2/3", 0.5], ["Sb", "1f", "2/3", "1/3", 0.5], ["I", "6l", 0.0162, 0.3747, 0.7288]], "relaxed_in": "r²SCAN+U+rVV10 (U = 1 eV on V)", "before_relaxation": {"source": "a calculated one from the Alexandria database", "space_group": "P312", "cell": {"a": 7.677, "c": 7.769}, "sites": [["K", "1a", 0, 0, 0], ["V", "1d", "1/3", "2/3", 0.5], ["Sb", "1f", "2/3", "1/3", 0.5], ["I", "6l", 0.0214, 0.3805, 0.7155]]}}, "values": {"formation_energy_eV_per_atom": -0.763, "energy_above_hull_meV_per_atom": 43, "band_gap_eV": 2.13, "gap_is_direct": false, "least_direct_gap_eV": 2.22, "density_g_per_cm3": 4.38, "volume_Å3_per_atom": 40.95, "magnetic_order": "antiferromagnetic", "kind_of_order_is_decided_in_this_method": true, "net_moment_μB_per_formula_unit": 0.0, "formation_energy_with_spin_orbit_eV_per_atom": -0.746, "band_gap_with_spin_orbit_eV": 1.88, "dimensions_of_bonding": 3, "is_polar": false, "nearest_neighbours_Å": {"V–I": 2.87, "Sb–I": 3.03, "K–I": 3.43}, "neighbours": {"K": "6 I at 3.43 Å [KI₆ octahedron]", "V": "6 I at 2.87 Å [VI₆ octahedron, angles 87 to 96°]", "Sb": "6 I at 3.03 Å [SbI₆ octahedron, angles 81 to 96°]", "I": "1 V at 2.87 Å, 1 Sb at 3.03 Å (V–I–Sb 96°) and 1 K at 3.43 Å"}, "lowest_mixture_of_other_formulas": [{"formula": "K3Sb2I9", "space_group": "P2_1/c", "share_of_atoms": 0.518, "formation_energy_eV_per_atom": -0.95, "structure_is_by_analogy": true}, {"formula": "VI2", "space_group": "P-3m1", "share_of_atoms": 0.333, "formation_energy_eV_per_atom": -0.774, "structure_is_from": "the Materials Project"}, {"formula": "SbI3", "space_group": "R-3", "share_of_atoms": 0.148, "formation_energy_eV_per_atom": -0.367, "structure_is_from": "the Materials Project"}], "energy_above_that_mixture_meV_per_atom": 43}, "notes_on_the_results": {"notes": ["Through its 6 I, V shares edges with 3 Sb. Through its 6 I, Sb shares edges with 3 V. That count leaves out K.", "The formation energy is relative to bcc K, V's fitted energy, rhombohedral Sb and solid I₂.", "The spins lie 7.4 Å or more apart and hardly couple, so they would be paramagnetic at all but the lowest temperatures.", "Occupations of the d shells' natural orbitals, out of 1 for each spin, with U = 1 eV on V: V, majority 0.99 × 3, 0.19 × 2 and minority 0.13 × 2, 0.03 × 3.", "Its band edges weren't searched for again with spin–orbit coupling, so its gap with that may be too wide."]}, "run_times": {"relaxation_and_ground_state": ["The learned potential PET-OMat, first guess at the structure, which DFT may not use (9 atoms): 10 s on 4 vCPUs (Intel Xeon).", "Our DFT code, r²SCAN+U+rVV10 single point, 4 runs (spin-polarised): from 17 s (9 atoms, 24 k-points, light settings) to 43 s (18 atoms, 12 k-points, light settings) on 4 vCPUs (Intel Xeon), summing to 1.9 min.", "Our DFT code, r²SCAN+U+rVV10 single point, 2 runs (18 atoms, 12 k-points, spin-polarised, light settings): 9 to 20 s each on 16 vCPUs (Intel Xeon).", "Our DFT code, r²SCAN+U+rVV10 relaxation, 4 runs (spin-polarised): from 16 s (9 atoms, 5×5×5 k-mesh, 2 steps) to 72 s (18 atoms, 90 k-points, 2 steps) on 16 vCPUs (Intel Xeon), summing to 2.4 min.", "Our DFT code, r²SCAN+U+rVV10 single point (9 atoms, 3×3×3 k-mesh, light settings): 47 s on 4 vCPUs (Intel Xeon).", "Our DFT code, r²SCAN+U+rVV10 single point with band energies, 5 runs (18 atoms, spin-polarised): from 33 s (8 k-points, bands at 15 k-points) to 3.0 min (90 k-points, bands at 48 k-points) on 16 vCPUs (Intel Xeon), summing to 8.8 min.", "Our DFT code, r²SCAN+U+rVV10+SOC single point with band energies (18 atoms, 8 k-points, bands at 15 k-points): 1.7 min on 16 vCPUs (Intel Xeon).", "Together these used 3.8 vCPU-hours."]}}